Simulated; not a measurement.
{"material": "amorphous HfMgO₃ on GaN", "family": "amorphous insulators on GaN and silicon carbide", "design": {"channel": "GaN", "host": "Mg", "guest": "Hf", "share": 0.5, "nitrogen": 0}, "what": "one periodic stack of amorphous HfMgO₃ and GaN(0001), with two interfaces", "formula": "Ga120Hf23Mg23H18N120O78", "method": "Quenched from the melt with the learned potential PET-MAD, and partly relaxed in r²SCAN with the channel's inner planes held. The barriers use this stack's line-up, HSE06 edges for the channel, and dielectric-dependent PBE0 edges for the vibrating glass. The channel is two mirrored halves, whose backs are capped with hydrogen and face each other across a gap.", "check_against_measurements": {"summary": "Barriers for holes were compared with 18 photoemission values from three groups, mostly of simple oxides on GaN. A change of insulator within one group's values was 0.63 eV off, against 1.03 eV for predicting no change, but among the metal oxides alone it was hardly better than predicting no change. Barriers for electrons failed the same check (1.6 eV off, no better than no change), and oxynitrides, the interface's own dipole and the other properties are unchecked.", "properties": {"barrier for holes": {"bar": "missed, with an error in a change of 0.63 eV, where 0.5 was allowed and predicting no change gives 1.03", "least_change_taken_as_resolved": "0.65 eV"}}, "failed": {"barrier for electrons": "an error in a change of 1.63 eV, against a bar of 0.50 and 1.60 for predicting no change"}}, "known_limit": "Against 12 measured cases on GaN and SiC, ten of this method's conduction edges were within about 0.8 eV, as often high as low. MgO's was about 3 eV too low, and that of an oxide of Al and Ti 1.5 eV too high. So a change in the barrier for electrons between insulators was no better than predicting none.", "caveats": ["By our own rule, a cell is partly crystallised if its cations' strongest Bragg peak is over half a perfect crystal's. Glassy ones have 0.15 to 0.4 of it, and some lie between.", "The hybrid's gaps of these glasses can miss those of real films by about 2 eV either way. Silica's is 9.9 eV against a measured 8.9 (Afanas'ev and Stesmans, 2000), and MgO's barriers on GaN are 2.3 eV for holes and 0.1 for electrons, against a measured 1.2 and 2.8 (Supardan and colleagues, 2019)."], "against_photoemission": "This very pair wasn't compared. In the check's HfO₂ on GaN, the barrier for holes is 0.31 eV above the median of 2 series of measurements (whose values span 1.3 eV). In the check's MgO on GaN, the insulator's conduction edge over the channel's valence edge is 2.91 eV below one group's measured value, and the barrier for holes is 1.12 eV above one group's measured value. This design may miss by another amount.", "quench_ps": 13.8, "partly_crystallised": false, "strongest_bragg_peak_of_the_cations": 0.338, "barriers_ev": {"electrons": 1.481, "holes": 1.53}, "r2scan_gap_at_one_k_point_ev": 2.433, "largest_force_left_ev_angstrom": 0.091, "structure_from_learned_potential": {"lattice_angstrom": [[9.567, 5.524, 0.0], [-9.567, 5.524, 0.0], [0.0, 0.0, 44.903]], "sites_fractional": [["Ga", 0.9958, 0.505, 0.6254], ["Ga", 0.1645, 0.8367, 0.6257], ["Ga", 0.9971, 0.0038, 0.623], ["Ga", 0.1631, 0.3374, 0.6225], ["Ga", 0.3299, 0.674, 0.6225], ["Ga", 0.3339, 0.1709, 0.6248], ["Ga", 0.4966, 0.5038, 0.623], ["Ga", 0.6629, 0.8362, 0.6243], ["Ga", 0.4973, 0.0027, 0.627], ["Ga", 0.6629, 0.3402, 0.6254], ["Ga", 0.829, 0.6687, 0.6232], ["Ga", 0.8301, 0.1699, 0.6257], ["N", 0.1603, 0.67, 0.61], ["N", 0.3319, 0.0026, 0.6113], ["N", 0.166, 0.1696, 0.6103], ["N", 0.3286, 0.5049, 0.6092], ["N", 0.499, 0.84, 0.61], ["N", 0.4976, 0.3353, 0.6099], ["N", 0.6645, 0.6716, 0.6098], ["N", 0.8312, 0.0047, 0.6104], ["N", 0.6635, 0.171, 0.6121], ["N", 0.8294, 0.5015, 0.6101], ["N", 0.9986, 0.8374, 0.6105], ["N", 0.9944, 0.3366, 0.6108], ["Ga", 0.1653, 0.6669, 0.5669], ["Ga", 0.3335, 0.0, 0.5676], ["Ga", 0.1672, 0.1669, 0.5667], ["Ga", 0.3329, 0.5007, 0.5664], ["Ga", 0.5002, 0.8348, 0.5669], ["Ga", 0.5, 0.3332, 0.5668], ["Ga", 0.6665, 0.6675, 0.5667], ["Ga", 0.8329, 0.0007, 0.5669], ["Ga", 0.6659, 0.167, 0.5679], ["Ga", 0.8328, 0.4996, 0.5669], ["Ga", 0.0004, 0.8337, 0.567], ["Ga", 0.9987, 0.3338, 0.5671], ["N", 0.0, 0.5, 0.5528], ["N", 0.1667, 0.8333, 0.5528], ["N", 0.0, 0.0, 0.5528], ["N", 0.1667, 0.3333, 0.5528], ["N", 0.3333, 0.6667, 0.5528], ["N", 0.3333, 0.1667, 0.5528], ["N", 0.5, 0.5, 0.5528], ["N", 0.6667, 0.8333, 0.5528], ["N", 0.5, 0.0, 0.5528], ["N", 0.6667, 0.3333, 0.5528], ["N", 0.8333, 0.6667, 0.5528], ["N", 0.8333, 0.1667, 0.5528], ["Ga", 0.0, 0.5, 0.5092], ["Ga", 0.1667, 0.8333, 0.5092], ["Ga", 0.0, 0.0, 0.5092], ["Ga", 0.1667, 0.3333, 0.5092], ["Ga", 0.3333, 0.6667, 0.5092], ["Ga", 0.3333, 0.1667, 0.5092], ["Ga", 0.5, 0.5, 0.5092], ["Ga", 0.6667, 0.8333, 0.5092], ["Ga", 0.5, 0.0, 0.5092], ["Ga", 0.6667, 0.3333, 0.5092], ["Ga", 0.8333, 0.6667, 0.5092], ["Ga", 0.8333, 0.1667, 0.5092], ["N", 0.1667, 0.6667, 0.4949], ["N", 0.3333, 1.0, 0.4949], ["N", 0.1667, 0.1667, 0.4949], ["N", 0.3333, 0.5, 0.4949], ["N", 0.5, 0.8333, 0.4949], ["N", 0.5, 0.3333, 0.4949], ["N", 0.6667, 0.6667, 0.4949], ["N", 0.8333, 1.0, 0.4949], ["N", 0.6667, 0.1667, 0.4949], ["N", 0.8333, 0.5, 0.4949], ["N", 0.0, 0.8333, 0.4949], ["N", 1.0, 0.3333, 0.4949], ["Ga", 0.1667, 0.6667, 0.4513], ["Ga", 0.3333, 1.0, 0.4513], ["Ga", 0.1667, 0.1667, 0.4513], ["Ga", 0.3333, 0.5, 0.4513], ["Ga", 0.5, 0.8333, 0.4513], ["Ga", 0.5, 0.3333, 0.4513], ["Ga", 0.6667, 0.6667, 0.4513], ["Ga", 0.8333, 1.0, 0.4513], ["Ga", 0.6667, 0.1667, 0.4513], ["Ga", 0.8333, 0.5, 0.4513], ["Ga", 0.0, 0.8333, 0.4513], ["Ga", 1.0, 0.3333, 0.4513], ["N", 0.0, 0.5, 0.4371], ["N", 0.1667, 0.8333, 0.4371], ["N", 0.0, 0.0, 0.4371], ["N", 0.1667, 0.3333, 0.4371], ["N", 0.3333, 0.6667, 0.4371], ["N", 0.3333, 0.1667, 0.4371], ["N", 0.5, 0.5, 0.4371], ["N", 0.6667, 0.8333, 0.4371], ["N", 0.5, 0.0, 0.4371], ["N", 0.6667, 0.3333, 0.4371], ["N", 0.8333, 0.6667, 0.4371], ["N", 0.8333, 0.1667, 0.4371], ["Ga", 0.0, 0.5, 0.3935], ["Ga", 0.1667, 0.8333, 0.3935], ["Ga", 0.0, 0.0, 0.3935], ["Ga", 0.1667, 0.3333, 0.3935], ["Ga", 0.3333, 0.6667, 0.3935], ["Ga", 0.3333, 0.1667, 0.3935], ["Ga", 0.5, 0.5, 0.3935], ["Ga", 0.6667, 0.8333, 0.3935], ["Ga", 0.5, 0.0, 0.3935], ["Ga", 0.6667, 0.3333, 0.3935], ["Ga", 0.8333, 0.6667, 0.3935], ["Ga", 0.8333, 0.1667, 0.3935], ["N", 0.1667, 0.6667, 0.3792], ["N", 0.3333, 1.0, 0.3792], ["N", 0.1667, 0.1667, 0.3792], ["N", 0.3333, 0.5, 0.3792], ["N", 0.5, 0.8333, 0.3792], ["N", 0.5, 0.3333, 0.3792], ["N", 0.6667, 0.6667, 0.3792], ["N", 0.8333, 1.0, 0.3792], ["N", 0.6667, 0.1667, 0.3792], ["N", 0.8333, 0.5, 0.3792], ["N", 0.0, 0.8333, 0.3792], ["N", 1.0, 0.3333, 0.3792], ["H", 0.3333, 1.0, 0.3565], ["H", 0.1667, 0.1667, 0.3565], ["H", 0.3333, 0.5, 0.3565], ["H", 0.5, 0.8333, 0.3565], ["H", 0.6667, 0.6667, 0.3565], ["H", 0.6667, 0.1667, 0.3565], ["H", 0.8333, 0.5, 0.3565], ["H", 0.0, 0.8333, 0.3565], ["H", 1.0, 0.3333, 0.3565], ["Ga", 0.0058, 0.4981, 0.0011], ["Ga", 0.169, 0.83, 0.9998], ["Ga", 0.0032, 0.9974, 0.0013], ["Ga", 0.1713, 0.3339, 0.9988], ["Ga", 0.3365, 0.6642, 0.0006], ["Ga", 0.3375, 0.1638, 0.9991], ["Ga", 0.4999, 0.4928, 0.9994], ["Ga", 0.6705, 0.8298, 0.0008], ["Ga", 0.5039, 0.9954, 0.0005], ["Ga", 0.6663, 0.3271, 0.0019], ["Ga", 0.8368, 0.6649, 0.0012], ["Ga", 0.8371, 0.1632, 0.0018], ["N", 0.1702, 0.6658, 0.0146], ["N", 0.3354, 0.9959, 0.0137], ["N", 0.1707, 0.1648, 0.0137], ["N", 0.3377, 0.4994, 0.0145], ["N", 0.5029, 0.8296, 0.0148], ["N", 0.5012, 0.329, 0.0147], ["N", 0.6675, 0.6602, 0.0143], ["N", 0.837, 0.9962, 0.0154], ["N", 0.6684, 0.1628, 0.0151], ["N", 0.8355, 0.496, 0.0141], ["N", 0.0037, 0.8308, 0.0146], ["N", 0.0036, 0.3317, 0.0144], ["Ga", 0.1675, 0.6671, 0.058], ["Ga", 0.3336, 0.9998, 0.0574], ["Ga", 0.1676, 0.167, 0.0574], ["Ga", 0.334, 0.4999, 0.0577], ["Ga", 0.5003, 0.8328, 0.058], ["Ga", 0.4997, 0.3329, 0.058], ["Ga", 0.6662, 0.6655, 0.0577], ["Ga", 0.8337, 0.9992, 0.0583], ["Ga", 0.6667, 0.1659, 0.0583], ["Ga", 0.8337, 0.4995, 0.0579], ["Ga", 0.0008, 0.8332, 0.0581], ["Ga", 0.001, 0.3332, 0.0579], ["N", 0.0, 0.5, 0.0721], ["N", 0.1667, 0.8333, 0.0721], ["N", 0.0, 0.0, 0.0721], ["N", 0.1667, 0.3333, 0.0721], ["N", 0.3333, 0.6667, 0.0721], ["N", 0.3333, 0.1667, 0.0721], ["N", 0.5, 0.5, 0.0721], ["N", 0.6667, 0.8333, 0.0721], ["N", 0.5, 0.0, 0.0721], ["N", 0.6667, 0.3333, 0.0721], ["N", 0.8333, 0.6667, 0.0721], ["N", 0.8333, 0.1667, 0.0721], ["Ga", 0.0, 0.5, 0.1157], ["Ga", 0.1667, 0.8333, 0.1157], ["Ga", 0.0, 0.0, 0.1157], ["Ga", 0.1667, 0.3333, 0.1157], ["Ga", 0.3333, 0.6667, 0.1157], ["Ga", 0.3333, 0.1667, 0.1157], ["Ga", 0.5, 0.5, 0.1157], ["Ga", 0.6667, 0.8333, 0.1157], ["Ga", 0.5, 0.0, 0.1157], ["Ga", 0.6667, 0.3333, 0.1157], ["Ga", 0.8333, 0.6667, 0.1157], ["Ga", 0.8333, 0.1667, 0.1157], ["N", 0.1667, 0.6667, 0.1299], ["N", 0.3333, 1.0, 0.1299], ["N", 0.1667, 0.1667, 0.1299], ["N", 0.3333, 0.5, 0.1299], ["N", 0.5, 0.8333, 0.1299], ["N", 0.5, 0.3333, 0.1299], ["N", 0.6667, 0.6667, 0.1299], ["N", 0.8333, 1.0, 0.1299], ["N", 0.6667, 0.1667, 0.1299], ["N", 0.8333, 0.5, 0.1299], ["N", 0.0, 0.8333, 0.1299], ["N", 1.0, 0.3333, 0.1299], ["Ga", 0.1667, 0.6667, 0.1735], ["Ga", 0.3333, 1.0, 0.1735], ["Ga", 0.1667, 0.1667, 0.1735], ["Ga", 0.3333, 0.5, 0.1735], ["Ga", 0.5, 0.8333, 0.1735], ["Ga", 0.5, 0.3333, 0.1735], ["Ga", 0.6667, 0.6667, 0.1735], ["Ga", 0.8333, 1.0, 0.1735], ["Ga", 0.6667, 0.1667, 0.1735], ["Ga", 0.8333, 0.5, 0.1735], ["Ga", 0.0, 0.8333, 0.1735], ["Ga", 1.0, 0.3333, 0.1735], ["N", 0.0, 0.5, 0.1878], ["N", 0.1667, 0.8333, 0.1878], ["N", 0.0, 0.0, 0.1878], ["N", 0.1667, 0.3333, 0.1878], ["N", 0.3333, 0.6667, 0.1878], ["N", 0.3333, 0.1667, 0.1878], ["N", 0.5, 0.5, 0.1878], ["N", 0.6667, 0.8333, 0.1878], ["N", 0.5, 0.0, 0.1878], ["N", 0.6667, 0.3333, 0.1878], ["N", 0.8333, 0.6667, 0.1878], ["N", 0.8333, 0.1667, 0.1878], ["Ga", 0.0, 0.5, 0.2314], ["Ga", 0.1667, 0.8333, 0.2314], ["Ga", 0.0, 0.0, 0.2314], ["Ga", 0.1667, 0.3333, 0.2314], ["Ga", 0.3333, 0.6667, 0.2314], ["Ga", 0.3333, 0.1667, 0.2314], ["Ga", 0.5, 0.5, 0.2314], ["Ga", 0.6667, 0.8333, 0.2314], ["Ga", 0.5, 0.0, 0.2314], ["Ga", 0.6667, 0.3333, 0.2314], ["Ga", 0.8333, 0.6667, 0.2314], ["Ga", 0.8333, 0.1667, 0.2314], ["N", 0.1667, 0.6667, 0.2456], ["N", 0.3333, 1.0, 0.2456], ["N", 0.1667, 0.1667, 0.2456], ["N", 0.3333, 0.5, 0.2456], ["N", 0.5, 0.8333, 0.2456], ["N", 0.5, 0.3333, 0.2456], ["N", 0.6667, 0.6667, 0.2456], ["N", 0.8333, 1.0, 0.2456], ["N", 0.6667, 0.1667, 0.2456], ["N", 0.8333, 0.5, 0.2456], ["N", 0.0, 0.8333, 0.2456], ["N", 1.0, 0.3333, 0.2456], ["H", 0.3333, 1.0, 0.2683], ["H", 0.1667, 0.1667, 0.2683], ["H", 0.3333, 0.5, 0.2683], ["H", 0.5, 0.8333, 0.2683], ["H", 0.6667, 0.6667, 0.2683], ["H", 0.6667, 0.1667, 0.2683], ["H", 0.8333, 0.5, 0.2683], ["H", 0.0, 0.8333, 0.2683], ["H", 1.0, 0.3333, 0.2683], ["Hf", 0.4996, 0.9825, 0.7482], ["Mg", 0.8141, 0.6371, 0.8841], ["O", 0.6477, 0.1033, 0.782], ["O", 0.9311, 0.3019, 0.7672], ["Hf", 0.3111, 0.4989, 0.7393], ["Hf", 0.4018, 0.0647, 0.8113], ["O", 0.0851, 0.796, 0.774], ["O", 0.5191, 0.6683, 0.9132], ["O", 0.6644, 0.8623, 0.6649], ["O", 0.4763, 0.4952, 0.6622], ["Mg", 0.1458, 0.1771, 0.9375], ["O", 0.9915, 0.1671, 0.7121], ["O", 0.8499, 0.6677, 0.9596], ["O", 0.5371, 0.253, 0.8245], ["O", 0.2491, 0.1216, 0.8031], ["O", 0.6086, 0.8311, 0.807], ["Mg", 0.4856, 0.8221, 0.6878], ["O", 0.032, 0.0199, 0.7659], ["O", 0.1903, 0.3446, 0.9593], ["Mg", 0.1662, 0.6694, 0.6872], ["O", 0.648, 0.9398, 0.7237], ["O", 0.3675, 0.7013, 0.8487], ["O", 0.8248, 0.1694, 0.6679], ["O", 0.3833, 0.8526, 0.786], ["Hf", 0.8395, 0.486, 0.9377], ["Mg", 0.2124, 0.7525, 0.7568], ["O", 0.982, 0.6977, 0.716], ["Mg", 0.9995, 0.35, 0.6908], ["Mg", 0.5847, 0.1748, 0.8673], ["Mg", 0.3631, 0.8639, 0.8668], ["Hf", 0.2675, 0.1672, 0.7572], ["O", 0.5168, 0.0023, 0.8404], ["O", 0.5169, 0.1374, 0.9134], ["Hf", 0.2598, 0.4919, 0.8619], ["O", 0.3274, 0.8312, 0.9095], ["Hf", 0.0142, 0.8461, 0.9315], ["O", 0.1921, 0.0465, 0.7178], ["Hf", 0.8159, 0.9954, 0.6921], ["O", 0.6715, 0.3207, 0.9595], ["O", 0.1734, 0.009, 0.909], ["O", 0.6629, 0.507, 0.7187], ["O", 0.3258, 0.6851, 0.6631], ["O", 0.6827, 0.5, 0.9157], ["Mg", 0.6628, 0.6546, 0.9388], ["Mg", 0.6647, 0.1887, 0.6849], ["O", 0.5118, 0.9879, 0.9593], ["O", 0.4922, 0.283, 0.8801], ["O", 0.7702, 0.4727, 0.8585], ["O", 0.7615, 0.4467, 0.7727], ["Hf", 0.1678, 0.1814, 0.6886], ["O", 0.3142, 0.2957, 0.9126], ["O", 0.8485, 0.8559, 0.7141], ["O", 0.1612, 0.8392, 0.6672], ["O", 0.9934, 0.0077, 0.6656], ["O", 0.3287, 0.1694, 0.6668], ["Hf", 0.8267, 0.5242, 0.6934], ["Hf", 0.0437, 0.0335, 0.8127], ["O", 0.4603, 0.6479, 0.7121], ["Hf", 0.6246, 0.5051, 0.7648], ["O", 0.2986, 0.013, 0.8528], ["O", 0.8181, 0.3282, 0.9107], ["O", 0.5029, 0.4768, 0.958], ["Hf", 0.5752, 0.4323, 0.8473], ["Hf", 0.1839, 0.6577, 0.9304], ["Mg", 0.8824, 0.3877, 0.8689], ["O", 0.1843, 0.3059, 0.7642], ["O", 0.6723, 0.6556, 0.8596], ["Hf", 0.7028, 0.0381, 0.8211], ["O", 0.7625, 0.7298, 0.7684], ["Mg", 0.3293, 0.5199, 0.6783], ["O", 0.6115, 0.5426, 0.8091], ["Hf", 0.3885, 0.6811, 0.8012], ["Hf", 0.9569, 0.8176, 0.7501], ["O", 0.6595, 0.3532, 0.6676], ["Hf", 0.7277, 0.7488, 0.8194], ["Mg", 0.5118, 0.8175, 0.9371], ["O", 0.4962, 0.0101, 0.6688], ["O", 0.9313, 0.8368, 0.8216], ["Mg", 0.3482, 0.9912, 0.9364], ["O", 0.1772, 0.5066, 0.7097], ["O", 0.6766, 0.8231, 0.9603], ["O", 0.9902, 0.6551, 0.9101], ["O", 0.3326, 0.6661, 0.9588], ["O", 0.4494, 0.3361, 0.7608], ["O", 0.005, 0.99, 0.9592], ["O", 0.1548, 0.333, 0.6638], ["Hf", 0.7598, 0.29, 0.7541], ["O", 0.6782, 0.9809, 0.9113], ["O", 0.1689, 0.8295, 0.9572], ["Mg", 0.9833, 0.1653, 0.7564], ["O", 0.5888, 0.1608, 0.7257], ["O", 0.3387, 0.8518, 0.7202], ["O", 0.4798, 0.6149, 0.7686], ["O", 0.3806, 0.0645, 0.7652], ["O", 0.8387, 0.6664, 0.6637], ["O", 0.7726, 0.1892, 0.8549], ["Mg", 0.1029, 0.4068, 0.7876], ["Mg", 0.5037, 0.381, 0.6894], ["O", 0.9116, 0.107, 0.8071], ["O", 0.8238, 0.1418, 0.9616], ["Mg", 0.6678, 0.8055, 0.8866], ["O", 0.9793, 0.1272, 0.9104], ["O", 0.2287, 0.5907, 0.7678], ["O", 0.218, 0.5333, 0.905], ["O", 0.3186, 0.3414, 0.7121], ["O", 0.8375, 0.8055, 0.9096], ["O", 0.2375, 0.4914, 0.8177], ["Mg", 0.835, 0.9873, 0.939], ["Hf", 0.2748, 0.1624, 0.8758], ["O", 0.7759, 0.9442, 0.853], ["Mg", 0.9871, 0.8336, 0.6831], ["Mg", 0.3461, 0.4974, 0.9347], ["Hf", 0.6833, 0.1403, 0.9334], ["O", 0.0965, 0.1271, 0.854], ["O", 0.0454, 0.3578, 0.8627], ["Mg", 0.6365, 0.7539, 0.7351], ["Mg", 0.3202, 0.994, 0.6891], ["Hf", 0.4971, 0.3158, 0.9284], ["O", 0.3632, 0.3884, 0.8559], ["Hf", 0.9334, 0.1452, 0.8706], ["O", 0.8398, 0.36, 0.7128], ["O", 0.0158, 0.5211, 0.9595], ["O", 0.9899, 0.5112, 0.667], ["O", 0.3575, 0.1615, 0.9582]]}, "structure_after_r2scan": {"lattice_angstrom": [[9.567, 5.524, 0.0], [-9.567, 5.524, 0.0], [0.0, 0.0, 44.903]], "sites_fractional": [["Ga", 0.9947, 0.5037, 0.6255], ["Ga", 0.1636, 0.8356, 0.6256], ["Ga", 0.9961, 0.0026, 0.6231], ["Ga", 0.1618, 0.3359, 0.6226], ["Ga", 0.329, 0.6727, 0.6227], ["Ga", 0.3325, 0.1697, 0.6249], ["Ga", 0.4958, 0.5028, 0.6231], ["Ga", 0.6619, 0.8352, 0.6244], ["Ga", 0.4962, 0.0016, 0.627], ["Ga", 0.6619, 0.3391, 0.6254], ["Ga", 0.8282, 0.6674, 0.6233], ["Ga", 0.8291, 0.1687, 0.6259], ["N", 0.1595, 0.6689, 0.6101], ["N", 0.331, 0.0018, 0.6113], ["N", 0.1649, 0.1686, 0.6104], ["N", 0.3274, 0.5037, 0.6093], ["N", 0.498, 0.8389, 0.6101], ["N", 0.4965, 0.3343, 0.6099], ["N", 0.6639, 0.6708, 0.6099], ["N", 0.8303, 0.0038, 0.6105], ["N", 0.6627, 0.1701, 0.6122], ["N", 0.8286, 0.5005, 0.6101], ["N", 0.9976, 0.8363, 0.6105], ["N", 0.9934, 0.3355, 0.6108], ["Ga", 0.1652, 0.6668, 0.567], ["Ga", 0.3334, 0.0, 0.5677], ["Ga", 0.1671, 0.1669, 0.5668], ["Ga", 0.3327, 0.5006, 0.5665], ["Ga", 0.5001, 0.8347, 0.567], ["Ga", 0.4999, 0.3331, 0.5669], ["Ga", 0.6665, 0.6675, 0.5668], ["Ga", 0.8328, 0.0007, 0.5671], ["Ga", 0.6658, 0.1669, 0.568], ["Ga", 0.8327, 0.4995, 0.567], ["Ga", 0.0003, 0.8336, 0.5671], ["Ga", 0.9985, 0.3337, 0.5673], ["N", 0.0, 0.5, 0.5528], ["N", 0.1667, 0.8333, 0.5528], ["N", 0.0, 0.0, 0.5528], ["N", 0.1667, 0.3333, 0.5528], ["N", 0.3333, 0.6667, 0.5528], ["N", 0.3333, 0.1667, 0.5528], ["N", 0.5, 0.5, 0.5528], ["N", 0.6667, 0.8333, 0.5528], ["N", 0.5, 0.0, 0.5528], ["N", 0.6667, 0.3333, 0.5528], ["N", 0.8333, 0.6667, 0.5528], ["N", 0.8333, 0.1667, 0.5528], ["Ga", 0.0, 0.5, 0.5092], ["Ga", 0.1667, 0.8333, 0.5092], ["Ga", 0.0, 0.0, 0.5092], ["Ga", 0.1667, 0.3333, 0.5092], ["Ga", 0.3333, 0.6667, 0.5092], ["Ga", 0.3333, 0.1667, 0.5092], ["Ga", 0.5, 0.5, 0.5092], ["Ga", 0.6667, 0.8333, 0.5092], ["Ga", 0.5, 0.0, 0.5092], ["Ga", 0.6667, 0.3333, 0.5092], ["Ga", 0.8333, 0.6667, 0.5092], ["Ga", 0.8333, 0.1667, 0.5092], ["N", 0.1667, 0.6667, 0.4949], ["N", 0.3333, 1.0, 0.4949], ["N", 0.1667, 0.1667, 0.4949], ["N", 0.3333, 0.5, 0.4949], ["N", 0.5, 0.8333, 0.4949], ["N", 0.5, 0.3333, 0.4949], ["N", 0.6667, 0.6667, 0.4949], ["N", 0.8333, 1.0, 0.4949], ["N", 0.6667, 0.1667, 0.4949], ["N", 0.8333, 0.5, 0.4949], ["N", 0.0, 0.8333, 0.4949], ["N", 1.0, 0.3333, 0.4949], ["Ga", 0.1667, 0.6667, 0.4513], ["Ga", 0.3333, 1.0, 0.4513], ["Ga", 0.1667, 0.1667, 0.4513], ["Ga", 0.3333, 0.5, 0.4513], ["Ga", 0.5, 0.8333, 0.4513], ["Ga", 0.5, 0.3333, 0.4513], ["Ga", 0.6667, 0.6667, 0.4513], ["Ga", 0.8333, 1.0, 0.4513], ["Ga", 0.6667, 0.1667, 0.4513], ["Ga", 0.8333, 0.5, 0.4513], ["Ga", 0.0, 0.8333, 0.4513], ["Ga", 1.0, 0.3333, 0.4513], ["N", 0.0, 0.5, 0.4371], ["N", 0.1667, 0.8333, 0.4371], ["N", 0.0, 0.0, 0.4371], ["N", 0.1667, 0.3333, 0.4371], ["N", 0.3333, 0.6667, 0.4371], ["N", 0.3333, 0.1667, 0.4371], ["N", 0.5, 0.5, 0.4371], ["N", 0.6667, 0.8333, 0.4371], ["N", 0.5, 0.0, 0.4371], ["N", 0.6667, 0.3333, 0.4371], ["N", 0.8333, 0.6667, 0.4371], ["N", 0.8333, 0.1667, 0.4371], ["Ga", 0.0, 0.5, 0.3935], ["Ga", 0.1667, 0.8333, 0.3935], ["Ga", 0.0, 0.0, 0.3935], ["Ga", 0.1667, 0.3333, 0.3935], ["Ga", 0.3333, 0.6667, 0.3935], ["Ga", 0.3333, 0.1667, 0.3935], ["Ga", 0.5, 0.5, 0.3935], ["Ga", 0.6667, 0.8333, 0.3935], ["Ga", 0.5, 0.0, 0.3935], ["Ga", 0.6667, 0.3333, 0.3935], ["Ga", 0.8333, 0.6667, 0.3935], ["Ga", 0.8333, 0.1667, 0.3935], ["N", 0.1667, 0.6667, 0.3792], ["N", 0.3333, 1.0, 0.3792], ["N", 0.1667, 0.1667, 0.3792], ["N", 0.3333, 0.5, 0.3792], ["N", 0.5, 0.8333, 0.3792], ["N", 0.5, 0.3333, 0.3792], ["N", 0.6667, 0.6667, 0.3792], ["N", 0.8333, 1.0, 0.3792], ["N", 0.6667, 0.1667, 0.3792], ["N", 0.8333, 0.5, 0.3792], ["N", 0.0, 0.8333, 0.3792], ["N", 1.0, 0.3333, 0.3792], ["H", 0.3333, 1.0, 0.3565], ["H", 0.1667, 0.1667, 0.3565], ["H", 0.3333, 0.5, 0.3565], ["H", 0.5, 0.8333, 0.3565], ["H", 0.6667, 0.6667, 0.3565], ["H", 0.6667, 0.1667, 0.3565], ["H", 0.8333, 0.5, 0.3565], ["H", 0.0, 0.8333, 0.3565], ["H", 1.0, 0.3333, 0.3565], ["Ga", 0.0063, 0.4987, 0.0009], ["Ga", 0.1697, 0.8306, 0.9997], ["Ga", 0.0038, 0.9976, 0.0014], ["Ga", 0.1721, 0.3342, 0.9989], ["Ga", 0.337, 0.6645, 0.0005], ["Ga", 0.3387, 0.1643, 0.9991], ["Ga", 0.5009, 0.4935, 0.9993], ["Ga", 0.671, 0.8302, 0.0007], ["Ga", 0.5049, 0.9959, 0.0003], ["Ga", 0.6677, 0.3281, 0.0017], ["Ga", 0.8376, 0.6654, 0.0009], ["Ga", 0.8373, 0.1635, 0.0018], ["N", 0.1709, 0.6662, 0.0145], ["N", 0.3365, 0.9964, 0.0137], ["N", 0.1716, 0.165, 0.0137], ["N", 0.3388, 0.5, 0.0144], ["N", 0.5036, 0.83, 0.0147], ["N", 0.5025, 0.3298, 0.0146], ["N", 0.6685, 0.6608, 0.0142], ["N", 0.8377, 0.9966, 0.0153], ["N", 0.669, 0.1634, 0.0151], ["N", 0.8365, 0.4968, 0.0141], ["N", 0.0044, 0.831, 0.0146], ["N", 0.0042, 0.3322, 0.0144], ["Ga", 0.1675, 0.6671, 0.0579], ["Ga", 0.3337, 0.9998, 0.0574], ["Ga", 0.1677, 0.167, 0.0573], ["Ga", 0.3342, 0.5, 0.0576], ["Ga", 0.5003, 0.8329, 0.0578], ["Ga", 0.4998, 0.333, 0.0578], ["Ga", 0.6663, 0.6655, 0.0576], ["Ga", 0.8337, 0.9993, 0.0582], ["Ga", 0.6666, 0.166, 0.0582], ["Ga", 0.8338, 0.4997, 0.0578], ["Ga", 0.0008, 0.8332, 0.058], ["Ga", 0.0011, 0.3334, 0.0577], ["N", 0.0, 0.5, 0.0721], ["N", 0.1667, 0.8333, 0.0721], ["N", 0.0, 0.0, 0.0721], ["N", 0.1667, 0.3333, 0.0721], ["N", 0.3333, 0.6667, 0.0721], ["N", 0.3333, 0.1667, 0.0721], ["N", 0.5, 0.5, 0.0721], ["N", 0.6667, 0.8333, 0.0721], ["N", 0.5, 0.0, 0.0721], ["N", 0.6667, 0.3333, 0.0721], ["N", 0.8333, 0.6667, 0.0721], ["N", 0.8333, 0.1667, 0.0721], ["Ga", 0.0, 0.5, 0.1157], ["Ga", 0.1667, 0.8333, 0.1157], ["Ga", 0.0, 0.0, 0.1157], ["Ga", 0.1667, 0.3333, 0.1157], ["Ga", 0.3333, 0.6667, 0.1157], ["Ga", 0.3333, 0.1667, 0.1157], ["Ga", 0.5, 0.5, 0.1157], ["Ga", 0.6667, 0.8333, 0.1157], ["Ga", 0.5, 0.0, 0.1157], ["Ga", 0.6667, 0.3333, 0.1157], ["Ga", 0.8333, 0.6667, 0.1157], ["Ga", 0.8333, 0.1667, 0.1157], ["N", 0.1667, 0.6667, 0.1299], ["N", 0.3333, 1.0, 0.1299], ["N", 0.1667, 0.1667, 0.1299], ["N", 0.3333, 0.5, 0.1299], ["N", 0.5, 0.8333, 0.1299], ["N", 0.5, 0.3333, 0.1299], ["N", 0.6667, 0.6667, 0.1299], ["N", 0.8333, 1.0, 0.1299], ["N", 0.6667, 0.1667, 0.1299], ["N", 0.8333, 0.5, 0.1299], ["N", 0.0, 0.8333, 0.1299], ["N", 1.0, 0.3333, 0.1299], ["Ga", 0.1667, 0.6667, 0.1735], ["Ga", 0.3333, 1.0, 0.1735], ["Ga", 0.1667, 0.1667, 0.1735], ["Ga", 0.3333, 0.5, 0.1735], ["Ga", 0.5, 0.8333, 0.1735], ["Ga", 0.5, 0.3333, 0.1735], ["Ga", 0.6667, 0.6667, 0.1735], ["Ga", 0.8333, 1.0, 0.1735], ["Ga", 0.6667, 0.1667, 0.1735], ["Ga", 0.8333, 0.5, 0.1735], ["Ga", 0.0, 0.8333, 0.1735], ["Ga", 1.0, 0.3333, 0.1735], ["N", 0.0, 0.5, 0.1878], ["N", 0.1667, 0.8333, 0.1878], ["N", 0.0, 0.0, 0.1878], ["N", 0.1667, 0.3333, 0.1878], ["N", 0.3333, 0.6667, 0.1878], ["N", 0.3333, 0.1667, 0.1878], ["N", 0.5, 0.5, 0.1878], ["N", 0.6667, 0.8333, 0.1878], ["N", 0.5, 0.0, 0.1878], ["N", 0.6667, 0.3333, 0.1878], ["N", 0.8333, 0.6667, 0.1878], ["N", 0.8333, 0.1667, 0.1878], ["Ga", 0.0, 0.5, 0.2314], ["Ga", 0.1667, 0.8333, 0.2314], ["Ga", 0.0, 0.0, 0.2314], ["Ga", 0.1667, 0.3333, 0.2314], ["Ga", 0.3333, 0.6667, 0.2314], ["Ga", 0.3333, 0.1667, 0.2314], ["Ga", 0.5, 0.5, 0.2314], ["Ga", 0.6667, 0.8333, 0.2314], ["Ga", 0.5, 0.0, 0.2314], ["Ga", 0.6667, 0.3333, 0.2314], ["Ga", 0.8333, 0.6667, 0.2314], ["Ga", 0.8333, 0.1667, 0.2314], ["N", 0.1667, 0.6667, 0.2456], ["N", 0.3333, 1.0, 0.2456], ["N", 0.1667, 0.1667, 0.2456], ["N", 0.3333, 0.5, 0.2456], ["N", 0.5, 0.8333, 0.2456], ["N", 0.5, 0.3333, 0.2456], ["N", 0.6667, 0.6667, 0.2456], ["N", 0.8333, 1.0, 0.2456], ["N", 0.6667, 0.1667, 0.2456], ["N", 0.8333, 0.5, 0.2456], ["N", 0.0, 0.8333, 0.2456], ["N", 1.0, 0.3333, 0.2456], ["H", 0.3333, 1.0, 0.2683], ["H", 0.1667, 0.1667, 0.2683], ["H", 0.3333, 0.5, 0.2683], ["H", 0.5, 0.8333, 0.2683], ["H", 0.6667, 0.6667, 0.2683], ["H", 0.6667, 0.1667, 0.2683], ["H", 0.8333, 0.5, 0.2683], ["H", 0.0, 0.8333, 0.2683], ["H", 1.0, 0.3333, 0.2683], ["Hf", 0.4972, 0.9781, 0.7479], ["Mg", 0.816, 0.6393, 0.8833], ["O", 0.6448, 0.0976, 0.7821], ["O", 0.9279, 0.2979, 0.7676], ["Hf", 0.3072, 0.4946, 0.7394], ["Hf", 0.4009, 0.0609, 0.8115], ["O", 0.0823, 0.7892, 0.7743], ["O", 0.5195, 0.6685, 0.913], ["O", 0.6627, 0.8601, 0.665], ["O", 0.4742, 0.4936, 0.6622], ["Mg", 0.1472, 0.1765, 0.9377], ["O", 0.9882, 0.1632, 0.7125], ["O", 0.8503, 0.6672, 0.9595], ["O", 0.5344, 0.2487, 0.825], ["O", 0.2444, 0.1132, 0.8038], ["O", 0.6045, 0.8231, 0.8086], ["Mg", 0.4831, 0.8194, 0.688], ["O", 0.0299, 0.013, 0.7664], ["O", 0.192, 0.3438, 0.9596], ["Mg", 0.1641, 0.6677, 0.6874], ["O", 0.6468, 0.936, 0.7236], ["O", 0.3595, 0.6965, 0.8485], ["O", 0.8226, 0.1668, 0.6681], ["O", 0.3821, 0.8466, 0.7852], ["Hf", 0.8408, 0.4867, 0.9368], ["Mg", 0.2095, 0.746, 0.7567], ["O", 0.9815, 0.6945, 0.7159], ["Mg", 0.9967, 0.3475, 0.691], ["Mg", 0.5773, 0.167, 0.8672], ["Mg", 0.3584, 0.8599, 0.8667], ["Hf", 0.2623, 0.1584, 0.7581], ["O", 0.5134, 0.9955, 0.8401], ["O", 0.5173, 0.1363, 0.9136], ["Hf", 0.2567, 0.4883, 0.8617], ["O", 0.3275, 0.8304, 0.9097], ["Hf", 0.0155, 0.8465, 0.9312], ["O", 0.1888, 0.0432, 0.718], ["Hf", 0.8139, 0.9922, 0.6923], ["O", 0.6748, 0.3227, 0.9594], ["O", 0.1745, 0.0116, 0.9096], ["O", 0.6619, 0.5093, 0.7188], ["O", 0.3236, 0.6822, 0.6632], ["O", 0.6839, 0.501, 0.9152], ["Mg", 0.6641, 0.6553, 0.9385], ["Mg", 0.6624, 0.1868, 0.6851], ["O", 0.513, 0.9878, 0.9592], ["O", 0.4914, 0.2814, 0.8803], ["O", 0.7716, 0.4748, 0.858], ["O", 0.753, 0.4379, 0.7734], ["Hf", 0.1647, 0.1793, 0.689], ["O", 0.3151, 0.2967, 0.9128], ["O", 0.8478, 0.8529, 0.7142], ["O", 0.1594, 0.8371, 0.6671], ["O", 0.9915, 0.005, 0.6656], ["O", 0.3243, 0.1664, 0.6668], ["Hf", 0.825, 0.522, 0.6936], ["Hf", 0.039, 0.0273, 0.8135], ["O", 0.4567, 0.6451, 0.7122], ["Hf", 0.6183, 0.4983, 0.7646], ["O", 0.3008, 0.014, 0.8538], ["O", 0.819, 0.328, 0.9102], ["O", 0.5047, 0.4777, 0.9579], ["Hf", 0.5744, 0.43, 0.8475], ["Hf", 0.1843, 0.6563, 0.9302], ["Mg", 0.8785, 0.3844, 0.8675], ["O", 0.1805, 0.299, 0.7642], ["O", 0.6697, 0.6536, 0.8592], ["Hf", 0.7009, 0.0327, 0.8212], ["O", 0.7616, 0.7246, 0.7688], ["Mg", 0.3266, 0.5163, 0.6786], ["O", 0.607, 0.5353, 0.8089], ["Hf", 0.3864, 0.6759, 0.8011], ["Hf", 0.956, 0.8129, 0.7503], ["O", 0.6575, 0.3516, 0.6676], ["Hf", 0.726, 0.7412, 0.8184], ["Mg", 0.5119, 0.8174, 0.9368], ["O", 0.4946, 0.0085, 0.6687], ["O", 0.9294, 0.8314, 0.8227], ["Mg", 0.3488, 0.991, 0.9363], ["O", 0.1739, 0.5043, 0.7099], ["O", 0.6769, 0.8231, 0.9603], ["O", 0.9929, 0.6566, 0.9099], ["O", 0.3327, 0.6658, 0.9588], ["O", 0.4442, 0.3296, 0.7598], ["O", 0.0052, 0.9885, 0.9594], ["O", 0.151, 0.3294, 0.6638], ["Hf", 0.7569, 0.2851, 0.7545], ["O", 0.6811, 0.9821, 0.9108], ["O", 0.1694, 0.8301, 0.9573], ["Mg", 0.9782, 0.1579, 0.7571], ["O", 0.5859, 0.1565, 0.7259], ["O", 0.3361, 0.8484, 0.7199], ["O", 0.4778, 0.6085, 0.7686], ["O", 0.3788, 0.0605, 0.7655], ["O", 0.8379, 0.6639, 0.6637], ["O", 0.7684, 0.1859, 0.8544], ["Mg", 0.1008, 0.3995, 0.7882], ["Mg", 0.5014, 0.3804, 0.6896], ["O", 0.9058, 0.0978, 0.8055], ["O", 0.8229, 0.141, 0.9617], ["Mg", 0.6679, 0.8046, 0.8862], ["O", 0.9808, 0.1287, 0.911], ["O", 0.225, 0.5842, 0.7683], ["O", 0.2168, 0.5313, 0.9049], ["O", 0.3163, 0.3429, 0.7111], ["O", 0.8384, 0.8056, 0.9094], ["O", 0.2394, 0.4842, 0.8175], ["Mg", 0.8358, 0.9871, 0.9391], ["Hf", 0.2731, 0.1633, 0.8758], ["O", 0.7793, 0.9467, 0.8534], ["Mg", 0.9856, 0.831, 0.6834], ["Mg", 0.346, 0.4959, 0.9345], ["Hf", 0.6852, 0.1408, 0.933], ["O", 0.0922, 0.1245, 0.8544], ["O", 0.0428, 0.3551, 0.8619], ["Mg", 0.6363, 0.747, 0.7339], ["Mg", 0.3182, 0.9919, 0.689], ["Hf", 0.4984, 0.3163, 0.9282], ["O", 0.3609, 0.3847, 0.8563], ["Hf", 0.93, 0.1433, 0.8715], ["O", 0.8364, 0.3571, 0.7131], ["O", 0.0153, 0.5213, 0.9595], ["O", 0.9875, 0.5086, 0.667], ["O", 0.3603, 0.1622, 0.9583]]}, "definitions": "The barrier for holes is the channel's valence edge less the insulator's, and that for electrons is the insulator's conduction edge less the channel's. By our own rule, the glass's valence edge passes over one filled level for every 20 anions, which in oxides usually puts it 0.2 to 0.7 eV under the highest, and with nitrogen can put it further. Its conduction edge passes over up to as many empty levels that are spread over fewer than ten atoms.", "run_times": ["r²SCAN and HSE06 on the channel's crystal (4 atoms): 11 s on 16 vCPUs (Intel Xeon).", "melt, quench and vibrations of the glass with PET-MAD, 6 runs (110 atoms): 1,648 to 2,528 s each on 4 vCPUs (AMD EPYC).", "r²SCAN relaxation of the glass in the DFT code, 6 runs (110 atoms): 123 to 495 s each on 16 vCPUs (AMD EPYC, Intel Xeon).", "levels of the glass in the DFT code, once with HSE06 and twice with dielectric-dependent PBE0, 6 runs (110 atoms): 381 to 506 s each on 16 vCPUs (AMD EPYC).", "melt and quench of the insulator on the channel with PET-MAD, 10 runs (292 atoms): 868 to 1,559 s each on 16 vCPUs (AMD EPYC, Intel Xeon).", "r²SCAN relaxation of the stack in the DFT code, 10 runs (382 atoms): 396 to 1,047 s each on 16 vCPUs (AMD EPYC, Intel Xeon)."]}